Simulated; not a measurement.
{"formula": "MnTeSe4", "space_group": "C2/m", "property": "magnetic moments under pressure", "method": {"name": "r²SCAN+rVV10, from cells of slightly less and more volume with the shape and atoms relaxed, at 0 K", "program": "dft", "known_error": "In our tests of r²SCAN on three strongly magnetic metals, the net moment's fall with pressure was within 12% of the measured one in two of them, but three times too small in YFe₂, and in 29 crystals whose d ln m/d ln V was 1 or more, another meta-GGA found no magnetic order in half, and typically differed by a factor of two in the rest."}, "notes": ["Its molecules, chains or layers are only weakly bound to one another, so the modulus, and any slope per GPa, is rough.", "The values leave out spin–orbit coupling.", "The remaining notes are on the crystal's structure and ground state.", "Without a U, r²SCAN+rVV10 can turn an insulating sulfide or selenide with moments into a metal, as r²SCAN did GaV₄S₈ in our tests, though most such metals had no gap in HSE06 either.", "r²SCAN+rVV10 can give a metal moments that are too large, or that the real one lacks, and can choose the wrong order."], "caution": "The crystal's structure or ground state is in some doubt; see the notes after the results.", "values": {"log_moment_slope_with_log_volume": 0.14, "hydrostatic_bulk_modulus_GPa": 29.3}, "structure": {"cell": {"a": 12.159, "b": 3.732, "c": 6.569, "beta": 100.35}, "sites": [["Mn", "2a", 0, 0, 0], ["Te", "2d", 0, 0.5, 0.5], ["Se", "4i", 0.1311, 0, 0.342], ["Se", "4i", 0.3789, 0, 0.1]], "relaxed_in": "r²SCAN+rVV10", "starting_structure": "a calculated one from the Open Quantum Materials Database"}, "ground_state": {"method": "r²SCAN+rVV10", "program": "dft", "energy_above_hull_meV_per_atom": 52, "magnetic_order": "ferromagnetic", "kind_of_order_is_decided_in_this_method": false}, "notes_on_the_results": {"notes": ["With 2% less and more volume (steps of 0.02 in ln V), and the shape and atoms relaxed, in the same magnetic order, the pressure changes by +0.65 and −0.52 GPa, which is a bulk modulus of 29.3 GPa. Each 1% of volume changes a by 0.72%, b by 0.15% and c by 0.12%, and the angles too.", "The integral of the spin density's size, which is 0.72 μB per atom, changes by −0.29% when squeezed and by +0.25% when stretched, so d ln m/d ln V is 0.14. The net moment changes by +0.004 and −0.003 μB per formula unit.", "The remaining notes are on the crystal's structure and ground state.", "The crystal's relaxation began in space group P-1 with 6 atoms in the primitive cell, and ended within 0.03 Å of the higher symmetry of space group C2/m.", "The magnetic order is undecided, since the lowest states are too close to rank with confidence."]}, "run_times": {"this_property": ["r²SCAN+rVV10 relaxation in a fixed cell, 11 runs (6 atoms, 624 k-points, spin-polarised): from 29 s (1 step) to 69 s (4 steps) on 16 vCPUs (AMD EPYC), summing to 8.8 min."]}}